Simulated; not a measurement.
{"formula": "EuMgPb", "space_group": "Pnma", "property": "band gap", "method": {"name": "HSE06, without phonons or spin–orbit coupling", "program": "dft", "known_error": "In our tests HSE06 closed several narrow gaps, of up to 0.3 eV, and an optical one of 0.75 eV. A zero can also be false where the real crystal has a lower symmetry."}, "notes": ["The remaining notes are on the crystal's structure and ground state.", "r²SCAN puts Eu's filled 4f levels too high, which narrows the gap of a compound of divalent Eu or closes it, and its volume can be 5% too small.", "r²SCAN can choose the wrong magnetic order in a metal."], "caution": "The crystal's structure or ground state is in some doubt; see the notes after the results.", "values": {"band_gap_eV": 0.0}, "structure": {"cell": {"a": 8.039, "b": 4.851, "c": 8.963}, "sites": [["Eu", "4c", 0.0143, 0.25, 0.191], ["Mg", "4c", 0.1485, 0.25, 0.5661], ["Pb", "4c", 0.2697, 0.25, 0.8914]], "relaxed_in": "r²SCAN", "starting_structure": "a calculated one from the Materials Project"}, "ground_state": {"method": "r²SCAN", "program": "dft", "energy_above_hull_meV_per_atom": 0, "band_gap_eV": 0.0, "band_gap_with_spin_orbit_eV": 0.0, "magnetic_order": "ferromagnetic", "kind_of_order_is_decided_in_this_method": false}, "notes_on_the_results": {"notes": ["The valence and conduction bands overlap, by at least 0.43 eV.", "Neither spin has a gap at the Fermi level in HSE06.", "The remaining notes are on the crystal's structure and ground state.", "The magnetic order is undecided, since the lowest states are too close to rank with confidence.", "Spin–orbit coupling takes the ground state's density of states at the Fermi level from 0.28 to 0.65 per eV per atom. So large a change may come from a sharp peak, and is then unreliable."]}, "run_times": {"this_property": ["HSE06 single point with band energies (12 atoms, 54 k-points, bands at 11 k-points, spin-polarised): 18 min on 16 vCPUs (AMD EPYC).", "HSE06 single point with band energies (12 atoms, 54 k-points, bands at 11 k-points, spin-polarised): 9.2 min on 32 vCPUs (AMD EPYC).", "PBEsol+U single point, 2 runs (12 atoms, 12 k-points, spin-polarised): 14 to 16 s each on 4 vCPUs (AMD EPYC).", "PBEsol+U search for the lowest filling of the orbitals (12 atoms, 12 k-points, spin-polarised, light settings): 46 s on 4 vCPUs (AMD EPYC).", "Together these used 9.9 vCPU-hours."]}}